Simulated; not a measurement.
{"formula": "CoTi2S4", "space_group": "C2/m", "property": "magnetic ground state among collinear orders", "method": {"name": "r²SCAN", "program": "dft", "known_error": "On metals of V to Ni other than oxides and halides in our tests, it told rightly whether a magnet has a net moment or is an antiferromagnet in 82 of 96, made strong magnets' net moments 14% too large on average, and gave moments to 13 of 22 that have no magnetic order."}, "notes": ["The moments are spins alone, and a site's is that within a sphere whose radius is about 0.4 of its atom's shortest bond.", "Without a U, r²SCAN can turn an insulating sulfide or selenide with moments into a metal, as r²SCAN did GaV₄S₈ in our tests, though most such metals had no gap in HSE06 either.", "r²SCAN can give a metal moments that are too large, or that the real one lacks, and can choose the wrong order."], "caution": "Some of these results are doubtful; see the notes after them.", "structure": {"cell": {"a": 12.761, "b": 3.414, "c": 5.905, "beta": 117.48}, "sites": [["Co", "2a", 0, 0, 0], ["Ti", "4i", 0.254, 0, 0.2432], ["S", "4i", 0.1194, 0, 0.7906], ["S", "4i", 0.375, 0, 0.7107]], "relaxed_in": "r²SCAN", "starting_structure": "a calculated one from the Materials Project"}, "values": {"magnetic_order": "antiferromagnetic", "kind_of_order_is_decided_in_this_method": true, "net_moment_μB_per_formula_unit": 0.0, "site_moments_μB": {"Co": [1.76, -1.76], "Ti": [0.05, -0.05]}, "list_of_orders": [{"order": "the ground state's order (spins opposed in all of the Co–Co pairs at 3.43 Å, none at 5.92 Å and half at 6.60 Å)", "energy_meV_per_magnetic_atom": -27}, {"order": "spins opposed in all of the Co–Co pairs at 3.43 Å, half at 5.92 Å and half at 6.60 Å", "energy_meV_per_magnetic_atom": -26}, {"order": "spins opposed in all of the Co–Co pairs at 3.43 Å, all at 5.92 Å and half at 6.60 Å", "energy_meV_per_magnetic_atom": -22}, {"order": "spins opposed in half of the Co–Co pairs at 3.43 Å, none at 5.92 Å and 1/4 at 6.60 Å", "energy_meV_per_magnetic_atom": -7.2}, {"order": "parallel spins", "energy_meV_per_magnetic_atom": 0}]}, "ground_state": {"method": "r²SCAN", "program": "dft", "energy_above_hull_meV_per_atom": 0}, "notes_on_the_results": {"notes": ["By their coarse meshes of k-points, the list's energies can be several meV off.", "Spins are opposed in all of the Co–Co pairs at 3.41 Å. The spins form alternating (110) layers, 3.3 Å apart.", "This is the lowest state found from 13 collinear starts. The list's distances and energies, per Co, are from rougher runs with fewer k-points, on the structure relaxed from parallel spins. With the two compared states relaxed and with the full k-points, this state lies 26 meV per Co below parallel spins. The list leaves out further states, from +9.7 up."]}}